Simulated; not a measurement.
{"formula": "MoPt2GeSi2", "space_group": "Pmc2_1", "property": "electric field gradients and quadrupole couplings", "method": {"name": "r²SCAN", "program": "dft", "known_error": "These runs use's own PAW data, which differ from the ground state's."}, "notes": ["The gradients are for atoms at rest. Vzz is the tensor's principal value of largest size. A coupling is the size of eQVzz/h, for the isotope's tabulated quadrupole moment Q (Stone, IAEA, INDC(NDS)-0833, 2021). A site's number counts its element's sites in the structure's order.", "Spin–orbit coupling is left out, which can move the gradients at and beside Pt. In our tests it moved some heavy elements' by next to nothing, and Bi's in Bi₂Se₃ by over half."], "caution": "Some of these results are doubtful; see the notes after them.", "structure": {"cell": {"a": 3.511, "b": 9.318, "c": 5.556}, "sites": [["Mo", "2a", 0, 0.1015, 0], ["Pt", "2a", 0, 0.2124, 0.4893], ["Pt", "2b", 0.5, 0.4696, 0.5008], ["Ge", "2b", 0.5, 0.2754, 0.8176], ["Si", "2a", 0, 0.377, 0.1635], ["Si", "2b", 0.5, 0.0648, 0.3256]], "relaxed_in": "r²SCAN", "starting_structure": "a calculated one from the Open Quantum Materials Database"}, "values": {"sites": {"Mo": {"Vzz_1e21_V_per_m2": -2.84, "asymmetry": 0.72, "isotope": "95Mo", "quadrupole_coupling_size_MHz": 1.51, "highest_NQR_line_MHz": 0.418}, "Pt1": {"Vzz_1e21_V_per_m2": 12.9, "asymmetry": 0.45, "Vzz_axis": "along a"}, "Pt2": {"Vzz_1e21_V_per_m2": 6.64, "asymmetry": 0.85, "Vzz_axis": "along a"}, "Ge": {"Vzz_1e21_V_per_m2": 9.07, "asymmetry": 0.63, "isotope": "73Ge", "quadrupole_coupling_size_MHz": 43.0, "highest_NQR_line_MHz": 6.93}, "Si1": {"Vzz_1e21_V_per_m2": -3.56, "asymmetry": 0.2}, "Si2": {"Vzz_1e21_V_per_m2": -3.82, "asymmetry": 0.7}}}, "ground_state": {"method": "r²SCAN", "program": "dft", "energy_above_hull_meV_per_atom": 5, "magnetic_order": "none"}, "notes_on_the_results": {"notes": ["By Löwdin's projections in the DFT code, Pt1's d orbitals hold 8.94 electrons, and dxy + dx²−y² − (dxz + dyz)/2 − dz² is −0.04, with z along the axis of Vzz; Pt2's d orbitals hold 8.94 electrons, and dxy + dx²−y² − (dxz + dyz)/2 − dz² is −0.07, with z along the axis of Vzz. These counts move charge from anions to cations, so they compare only between sites with like neighbours, and to about 0.03 electron. A positive imbalance makes Vzz more positive, but uneven p orbitals, which aren't counted, often outweigh it.", "The gradient at Pt1 and Pt2 is what is left of large parts that cancel.", "At Mo, Ge, Si1 and Si2, a coarser mesh of k-points may change the gradient by up to a quarter, or by 0.04 × 10²¹ V/m² where it is small.", "We haven't compared a gradient at Pt1 and Pt2 with measurement, so the known error doesn't cover it.", "Where the asymmetry is near 1, Vzz's sign and axis say little."]}, "run_times": {"this_property": ["r²SCAN single point with electric field gradients (12 atoms, 1,040 k-points): 2.8 min on 4 vCPUs (Intel Xeon).", "r²SCAN single point with electric field gradients on a coarser k-mesh as a check (12 atoms, 504 k-points): 70 s on 4 vCPUs (Intel Xeon).", "r²SCAN single point (12 atoms, 504 k-points): 25 s on 16 vCPUs (AMD EPYC).", "Together these used 22 vCPU-minutes."]}}